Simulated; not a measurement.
{"formula": "RbCu(SO4)2", "space_group": "P-1", "property": "band gap", "method": {"name": "HSE06, without phonons or spin–orbit coupling, but for the values that name the coupling", "program": "dft", "known_error": "In our one test on a compound with trivalent Cu, Ag or Au, the mixed-valent AgO, HSE06's gap was a few tenths of an eV narrower than the measured one, though it often overstates other metals' gaps between d levels."}, "notes": ["If this gap lies between the filled and the empty d levels of Cu, HSE06 may overstate it, since in pyrite it sets such levels over 1 eV farther apart than GW does (Zhang and Jiang, 2021, Front. Chem. 9, 747972).", "HSE06's band edges were sought on its k-mesh, at points where the ground state's bands lie at or near their edges, and where its own levels pointed to a narrower gap. So a place that symmetry doesn't fix is usually taken from those bands, and is only rough.", "Coordinates of k are in the reciprocal axes of the conventional cell."], "caution": "The crystal's structure or ground state is in some doubt; see the notes after the results.", "structure": {"cell": {"a": 4.343, "b": 5.045, "c": 8.905, "alpha": 69, "beta": 83.42, "gamma": 68.96}, "sites": [["Rb", "1a", 0, 0, 0], ["Cu", "1g", 0, 0.5, 0.5], ["S", "2i", 0.4023, 0.6521, 0.7036], ["O", "2i", 0.199, 0.712, 0.5613], ["O", "2i", 0.248, 0.5506, 0.3146], ["O", "2i", 0.2964, 0.4801, 0.856], ["O", "2i", 0.3944, 0.9474, 0.694]], "relaxed_in": "r²SCAN", "starting_structure": "a calculated one from the Alexandria database"}, "values": {"band_gap_eV": 2.17, "gap_type": "indirect", "valence_top_at": "near k = (0.17, 0.37, −0.13)", "conduction_bottom_at": "Γ", "least_direct_gap_eV": 2.2, "least_direct_gap_at": "near k = (0, 0.4, 0.07)", "band_gap_with_spin_orbit_eV": 2.16}, "ground_state": {"method": "r²SCAN", "program": "dft", "energy_above_hull_meV_per_atom": 31, "band_gap_eV": 1.1, "magnetic_order": "none"}, "notes_on_the_results": {"notes": ["The gap with spin–orbit coupling is HSE06's, less the 0.01 eV that the coupling takes from the gap in r²SCAN on this structure.", "In hindsight, the test on AgO probably shows no error of HSE06's.", "The remaining notes are on the crystal's structure and ground state.", "The crystal's relaxation moved far from the starting structure."]}, "run_times": {"this_property": ["HSE06 single point with band energies (12 atoms, 90 k-points, bands at 6 k-points): 29 s on 16 vCPUs (Intel Xeon).", "r²SCAN+SOC single point with band energies (12 atoms, 72 k-points, with a search for the band edges over many further k-points): 8 s on 16 vCPUs (AMD EPYC).", "Together these used 9.9 vCPU-minutes.", "Of these, the runs added for a study of the band edges with spin–orbit coupling (methods run: r²SCAN+SOC) used 2.1 vCPU-minutes.", "A calculation may also rest on runs that weren't added for it."]}}